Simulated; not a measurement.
{"step": "SiClF* → SiF* + Cl*", "face": "C54-TiSi₂(111)", "about": "Part of a network of reactions for the thermal atomic layer deposition of TiSi2 on itself. The slab was cut from the crystal at rev-vdW-DF2's lattice (a = 4.805, b = 8.267, c = 8.541 Å), and is 6.9 Å thick, with its lowest 42% of atoms held and Si outermost. In rev-vdW-DF2 it had the lowest surface energy of 26 endings of 9 low-index faces that aren't polar, each in its smallest cell, at chemical potentials midway between those of the film's equilibria with its two neighbouring solids. In rev-vdW-DF2's tests of this slab with Cl, CO and an adatom, a finer k-mesh than the energies' moved an energy of adsorption by up to 0.01 eV (1.1%), a wider cell (where the site was the same) by 0.006 eV (0.5%), and more held layers by 0.04 eV (3.5%), where the percentages are of those energies' mean size. The film is taken to be this form of the crystal, though it may grow in another, or be amorphous.", "method": "Plane-wave PAW DFT in our DFT code. rev-vdW-DF2 made the structures and vibrations, from starts that learned potentials proposed, and r²SCAN+rVV10, optB88-vdW and RPBE are single points on those structures. optB88-vdW is close kin to rev-vdW-DF2, so their agreement shows little, and RPBE has no dispersion, so it binds large fragments too weakly. A star marks what is adsorbed. Each fragment is alone in its cell on a clean face, where a film that grows is crowded and rough. Energies are electronic, with no zero-point energy unless they say so. The slab is Ti24Si48, with its lowest 30 atoms held, in a cell of 1.36 nm² by 22.5 Å, with a dipole correction. Its k-mesh is 2×2 shifted for structures and 3×3 for energies, which are extrapolated from a Gaussian smearing of 0.2 eV. Each energy had a search for lower electronic states. rev-vdW-DF2's also tested for a magnet, and the other methods have spin only where it found one. Wavenumbers are with the slab held still, so by the reduced mass the stretch of a bond to one of its atoms is too low, by up to about half where that atom is much the lighter. Reactants and products are each at their lowest found, and apart, from runs that aren't among those timed here. Atoms count as bonded within 1.22 times the sum of their covalent radii plus 0.1 Å, and hollows of different stacking aren't told apart.", "search": "The learned potential PET-MAD began 18 scans and 40 guesses with the bonds half made, and refined the lowest, which it also tried at 24 other places. Another learned potential climbed from 32 copies of the lowest tops. DFT tried 4 of the lowest paths, and a lower one may exist. Moves between sites and conformers are taken to be faster than the step. One calculator jumped between all these structures, which is the likely cause of any warning on its trajectory's energy.", "known_errors": ["Against 15 barriers of small molecules on Ru, Rh, Ir and NiAl, derived from measurements (three are those of functionals that match molecular beams, one of them RPBE), the mean absolute error was 0.41 eV (46% of the mean size) in rev-vdW-DF2, 0.50 (55%) in r²SCAN+rVV10, 0.35 (39%) in optB88-vdW and 0.16 (18%) in RPBE. On average rev-vdW-DF2 put the 7 from the gas 0.56 eV (77%) too low, the 5 splittings on the surface 0.29 eV (31%) too low and the 3 recombinations 0.28 eV (22%) too high. In rev-vdW-DF2, 29 differences between them of over 0.2 eV (0.87 on average) were 58% off, and 86% had the right sign. So rev-vdW-DF2 missed our pass mark (0.2 eV and 25%, with differences under 50% off and 85% right in sign). RPBE met it. Trends between faces are barely tested. No measured case had a halogen, a precursor or a large ligand, or was on Mo or a silicide.", "A random 162 steps were searched again on PET-MAD alone, about three times as hard and from another seed. In rev-vdW-DF2 its top was over 0.1 eV lower (about 14% of a typical barrier) in 24, and that much higher in 11. Only 10 of the lower ones were converged saddles that lead to the products, and those were at most 0.5 eV lower.", "As a test of the program alone, VASP made r²SCAN+rVV10 single points on the same structures for 1099 steps of smaller fragments without spin. Its barriers differed from our DFT code's by a mean 0.004 eV (0.6% of their mean size), and by at most 0.03."], "outcome": "The top is a saddle that was converged on DFT's forces, with a negative curvature along its mode. DFT relaxations from its two sides gave the structures before and after it. Those could stop at 0.05 eV/Å, so either may be a shelf and no true minimum.", "top_above_the_reactants_eV": {"rev-vdW-DF2": 0.5, "r²SCAN+rVV10": 0.61, "optB88-vdW": 0.55, "RPBE": 0.75, "range": "0.25 eV, 41% of their mean size (0.11 eV without RPBE)"}, "reaction_energy_eV": {"rev-vdW-DF2": 0.23, "r²SCAN+rVV10": 0.3, "optB88-vdW": 0.33, "RPBE": 0.35, "range": "0.12 eV, 40% of their mean size (0.10 eV without RPBE)", "signs": "agree"}, "rates": {"about": "By transition-state theory, at kT/h over the highest in free energy of the top and the two sides, with no tunnelling, diffusion or count of equivalent paths. Where two fragments meet, a constant is per site, and is to be multiplied by both coverages. The adsorbate's atoms vibrate harmonically on a rigid slab, with imaginary modes and those under 50 cm⁻¹ raised to that, which understates the entropy of what is loosely bound.", "°C": [200, 300, 400], "forward": {"rev-vdW-DF2_zero_point_change_to_the_top_eV": -0.02, "rev-vdW-DF2_prefactor_over_the_top_at_300_°C_per_s": "9.5e+11", "log10_rate_constant_per_s": {"rev-vdW-DF2": [6.8, 7.7, 8.4], "r²SCAN+rVV10": [5.6, 6.7, 7.5], "optB88-vdW": [6.2, 7.3, 8.0], "RPBE": [4.2, 5.6, 6.5], "range": [2.6, 2.1, 1.9], "range_without_RPBE": [1.2, 1.0, 0.9]}}, "backward": {"rev-vdW-DF2_zero_point_change_to_the_top_eV": -0.01, "rev-vdW-DF2_prefactor_over_the_top_at_300_°C_per_s": "2.8e+12", "log10_rate_constant_per_s": {"rev-vdW-DF2": [9.7, 10.2, 10.5], "r²SCAN+rVV10": [9.2, 9.8, 10.2], "optB88-vdW": [10.2, 10.6, 10.9], "RPBE": [8.3, 9.0, 9.5], "range": [1.9, 1.6, 1.4], "range_without_RPBE": [1.0, 0.8, 0.7]}}}, "in_rev-vdW-DF2": {"apart": {"SiClF*": "Si to 2 Si and 1 Ti", "Cl*": "Cl to 1 Si and 1 Ti", "SiF*": "Si to 3 Si and 2 Ti"}, "along_the_path": {"before": {"eV_against_the_top_on_the_structures_mesh": -0.01, "parting_Si2–Cl3_Å": 2.31, "bonded": "Si to 2 Si and 3 Ti; Cl to 1 Ti"}, "top": {"eV_against_the_top_on_the_structures_mesh": 0.0, "parting_Si2–Cl3_Å": 2.48, "bonded": "Si to 2 Si and 3 Ti; Cl to 1 Ti"}, "after": {"eV_against_the_top_on_the_structures_mesh": -0.23, "parting_Si2–Cl3_Å": 3.77, "bonded": "Si to 2 Si and 3 Ti; Cl to 1 Si and 1 Ti"}}, "at_the_top": {"bonds_to_the_slab_Å": {"Si2–Si(s)": [2.4, 2.8], "Si2–Ti(s)": [2.53, 2.9, 2.98], "Cl3–Ti(s)": [2.49]}, "own_bonds_Å": {"F1–Si2": 1.62, "Si2–Cl3": 2.48}, "bader_charge_e": -0.66, "bader_charges_e": {"F1": -0.87, "Si2": 0.85, "Cl3": -0.64}, "work_function_eV": {"clean": 4.68, "with_it": 4.97}, "d_band_centre_of_the_bonded_atoms_when_clean_eV": 1.1, "largest_move_of_a_slab_atom_Å": 1.18, "wavenumbers_cm-1": "30 82 108 125 176 206 252 279 795", "structure_Å": "F1 0.00 0.00 1.91; Si2 -0.80 0.00 0.49; Cl3 -2.49 -1.43 1.60; Ti(s) -0.12 -0.74 -1.82; Ti(s) -0.27 2.41 -1.03; Ti(s) -3.07 -1.40 -0.83; Si(s) 1.62 0.84 -0.65; Si(s) -2.39 1.78 0.30"}}, "doubts": ["Some of these results are doubtful; see the notes after them."], "notes_on_the_results": {"doubts": ["On a rigid slab the saddle has no imaginary mode, so its lowest one is left out of the rates.", "The top moves an atom of the slab by 1.18 Å, so it doesn't simply lie on the face as that was cut."]}, "run_times": ["a search for a fragment's poses with the learned potential PET-MAD (75 atoms): 362 s on 16 vCPUs (AMD EPYC).", "a search for a step's saddles with the learned potential PET-MAD (75 atoms): 562 s on 16 vCPUs (AMD EPYC).", "rev-vdW-DF2 search for a saddle and its ends in our DFT code, with the learned potential PET-MAD choosing the steps, 2 runs (75 atoms): 272 to 2,114 s each on 16 vCPUs (AMD EPYC).", "rev-vdW-DF2 relaxation of a slab in our DFT code (72 atoms): 25 s on 16 vCPUs (AMD EPYC).", "rev-vdW-DF2 single point on a slab in our DFT code, with a search for lower electronic states, 3 runs (72 to 75 atoms): 15 to 265 s each on 16 vCPUs (AMD EPYC).", "r²SCAN+rVV10 single point on a slab in our DFT code, with a search for lower electronic states, 2 runs (72 to 75 atoms): 68 to 138 s each on 16 vCPUs (AMD EPYC).", "optB88-vdW single point on a slab in our DFT code, with a search for lower electronic states, 2 runs (72 to 75 atoms): 23 to 43 s each on 16 vCPUs (AMD EPYC).", "RPBE single point on a slab in our DFT code, with a search for lower electronic states, 2 runs (72 to 75 atoms): 31 to 35 s each on 16 vCPUs (AMD EPYC).", "searches for saddles and their ends with a learned potential, and not DFT (75 atoms): 18 s on one shared H100.", "rev-vdW-DF2 force constants of an adsorbate by finite differences in our DFT code (75 atoms): 216 s on 16 vCPUs (AMD EPYC)."]}